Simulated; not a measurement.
{"formula": "MnFe2I6Br2", "space_group": "P-3", "property": "orbital make-up of the electronic states", "method": {"name": "r²SCAN+U+rVV10 (U = 1.7 eV on Mn and 2.5 eV on Fe), with Löwdin's projections of the states", "program": "our DFT code", "known_error": "In our tests on eleven compounds of Cr to Ni, VASP's U, which acts on other orbitals than our DFT code's, gave the d states 1 to 9 points more of the valence edge, in one made the lowest empty state another band's, and moved the d states' centre up by up to 0.4 eV and the anion's p down by up to 0.6 in the five where those were compared, while another choice of orbitals often changes a share by 10 to 60% of itself."}, "notes": ["Our DFT code projects the states on free atoms' orbitals, made orthogonal by Löwdin's method, and our own script averages over energy, so counts and shares are approximate.", "A shell's centre is the mean energy of the middle 80% of its filled states, over all its element's atoms, and its marks are the means around their 10% and 90% points. Its count includes its share of the bonds, so a formally empty shell has one too.", "Energies are from the valence-band top, and states are counted down to −12 eV, or −17 for I 5p and Br 4p. A shell may have gaps between its marks, so its centre is a mean and needn't be a level. Weight in a distant band can pull a mark far out, and the centre too.", "The U lowers the filled states of the shell that it acts on and raises the empty ones, so these figures depend on its size.", "The shares of the highest filled and the lowest empty state are means over any states that are degenerate with them. Those within 0.3 eV can differ, since a flatter band nearby can outweigh that state.", "The rest of the states lies in shells that aren't named, such as most elements' outer s, or in no orbital, as between the atoms. Most metals' empty p shells aren't projected on, so their neighbours' counts and shares take in part of that weight.", "These states are calculated without spin–orbit coupling, which would split Br 4p and I 5p.", "The remaining notes are on the crystal's structure and ground state.", "In our tests on five chlorides and bromides, the gap in r²SCAN with a U was up to 1.5 eV too narrow.", "With spin–orbit coupling a gap in r²SCAN+U+rVV10 is usually too narrow, so it needn't be nearer the real one than the gap without.", "r²SCAN+U+rVV10 can choose the wrong magnetic order, or give one to a crystal that really has none."], "caution": "The crystal's structure or ground state is in some doubt; see the notes after the results.", "structure": {"cell": {"a": 7.145, "c": 9.732}, "sites": [["Mn", "1a", 0, 0, 0], ["Fe", "2d", "1/3", "2/3", 0.2596], ["I", "6g", -0.0094, 0.3224, 0.175], ["Br", "2d", "1/3", "2/3", 0.4946]], "relaxed_in": "r²SCAN+U+rVV10 (U = 1.7 eV on Mn and 2.5 eV on Fe)", "starting_structure": "a calculated one from the Alexandria database"}, "values": {"filled_shells": {"Mn 3d": {"electrons_per_atom": 5.3, "centre_eV": -3.87, "lower_mark_eV": -4.4, "upper_mark_eV": -1.8}, "Fe 3d": {"electrons_per_atom": 6.1, "centre_eV": -5.55, "lower_mark_eV": -6.3, "upper_mark_eV": -1.4}, "I 5p": {"electrons_per_atom": 5.4, "centre_eV": -1.66, "lower_mark_eV": -3.6, "upper_mark_eV": -0.4}, "Br 4p": {"electrons_per_atom": 5.4, "centre_eV": -1.57, "lower_mark_eV": -3.3, "upper_mark_eV": -0.6}}, "shares_within_0.3_eV_of_the_valence_band_top_percent": {"I 5p": 82, "Br 4p": 10, "Fe 3d": 4, "Mn 3d": 3, "the rest": 1}, "shares_within_0.3_eV_of_the_conduction_band_bottom_percent": {"Fe 3d": 71, "I 5p": 20, "Br 4p": 5, "the rest": 5}, "shares_of_the_highest_filled_state_percent": {"I 5p": 94, "Fe 3d": 3, "Br 4p": 3, "the rest": 1}, "shares_of_the_lowest_empty_state_percent": {"Fe 3d": 71, "I 5p": 17, "Br 4p": 4, "the rest": 8}}, "ground_state": {"method": "r²SCAN+U+rVV10", "program": "our DFT code", "energy_above_hull_meV_per_atom": 137, "magnetic_order": "antiferromagnetic"}, "notes_on_the_results": {"notes": ["The remaining notes are on the crystal's structure and ground state.", "The ground state's band edges weren't searched for again with spin–orbit coupling, so its gap with that may be too wide."]}, "run_times": {"this_property": ["Our DFT code, r²SCAN+U+rVV10 single point with density of states (22 atoms, 48 k-points, 243-point k-mesh for the density of states, spin-polarised): 55 s on 16 vCPUs (AMD EPYC)."]}}